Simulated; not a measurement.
{"formula": "C27H28AsI2PPd", "space_group": "P1", "property": "refractive index and optical absorption", "method": {"name": "r²SCAN+rVV10 by independent particles, moved to HSE06's gap, without excitons, local fields, phonons or spin–orbit coupling", "program": "dft", "known_error": "In our tests on three crystals of molecules or rare-gas atoms the refractive index was 6 to 9% too high, partly because their relaxed cells are denser than the measured ones."}, "notes": ["If p, d or f levels of I form a band edge, spin–orbit coupling mixes them, which can brighten a weak or forbidden transition, though not one that parity forbids, and can shrink the spread between polarisations.", "The onsets rest on HSE06's gap, which is too narrow in such crystals, and leave out excitons, which lower a real edge and so take back much of that error, or reverse it. In our two tests, that gap lay 0.3 and 0.4 eV above the measured edge of absorption.", "Coordinates of k are in the reciprocal axes of the conventional cell.", "The remaining notes are on the crystal's structure and ground state.", "In a crystal of molecules, the gap in r²SCAN+rVV10 was typically 35 to 45% narrower than by G₀W₀ in our tests."], "caution": "Some of these results are doubtful; see the notes after them.", "values": {"refractive_index_at_long_wavelengths": 1.91, "electronic_permittivity": 3.64, "refractive_index_at_589_nm": 2.0, "refractive_index_at_589_nm_by_polarisation": {"at 40° from b": 1.89, "at 47° from c": 2.05, "at 37° from a": 2.07}, "birefringence_at_long_wavelengths": 0.124, "birefringence_at_589_nm": 0.179, "abbe_number": 9.7, "onset_of_direct_absorption_at_1_per_μm_eV": 2.95, "onset_above_band_gap_eV": 0.07, "onset_of_direct_absorption_at_10_per_μm_eV": 2.95, "direct_absorption_at_589_nm_per_μm": 0, "efficiency_of_an_ideal_solar_cell_0.5_μm_thick_by_direct_absorption_percent": 4.9}, "structure": {"cell": {"a": 8.893, "b": 8.898, "c": 9.249, "alpha": 98, "beta": 110.92, "gamma": 98.31}, "sites": [["Pd", "1a", 0.005, -0.0029, -0.0029], ["C", "1a", 0.0172, 0.3124, 0.4809], ["C", "1a", 0.0511, 0.4655, 0.5605], ["C", "1a", 0.0564, 0.2768, 0.3478], ["C", "1a", 0.1243, 0.5845, 0.509], ["C", "1a", 0.1249, 0.3974, 0.2941], ["C", "1a", 0.1594, 0.55, 0.3748], ["C", "1a", 0.2042, 0.0139, 0.3888], ["C", "1a", 0.2365, 0.0401, 0.5504], ["C", "1a", 0.3094, 0.9442, 0.3325], ["C", "1a", 0.3698, 0.9943, 0.6533], ["C", "1a", 0.363, 0.6596, 0.0198], ["C", "1a", 0.4437, 0.8995, 0.4366], ["C", "1a", 0.4733, 0.9239, 0.597], ["C", "1a", 0.5421, 0.7304, 0.0823], ["C", "1a", 0.5539, 0.4049, 0.6383], ["C", "1a", 0.5893, 0.5465, 0.7415], ["C", "1a", 0.6019, 0.8601, 0.0151], ["C", "1a", 0.6597, 0.5764, 0.2942], ["C", "1a", 0.6674, 0.6968, 0.1989], ["C", "1a", 0.6819, 0.0087, 0.1484], ["C", "1a", 0.6684, 0.3101, 0.6636], ["C", "1a", 0.6996, 0.1554, 0.0828], ["C", "1a", 0.7401, 0.5923, 0.8697], ["C", "1a", 0.8314, 0.7943, 0.2225], ["C", "1a", 0.8175, 0.355, 0.7934], ["C", "1a", 0.8426, 0.9714, 0.2684], ["C", "1a", 0.8545, 0.4971, 0.8964], ["As", "1a", 0.8018, 0.7969, 0.9993], ["P", "1a", 0.0317, 0.0758, 0.253], ["H", "1a", 0.0187, 0.492, 0.6621], ["H", "1a", 0.1506, 0.7035, 0.572], ["H", "1a", 0.1597, 0.0962, 0.5987], ["H", "1a", 0.1535, 0.3712, 0.1902], ["H", "1a", 0.2146, 0.6423, 0.3328], ["H", "1a", 0.2862, 0.9275, 0.2074], ["H", "1a", 0.2889, 0.7489, 0.0065], ["H", "1a", 0.3238, 0.5865, 0.9017], ["H", "1a", 0.3322, 0.5863, 0.0947], ["H", "1a", 0.3907, 0.0172, 0.7778], ["H", "1a", 0.4371, 0.3694, 0.5378], ["H", "1a", 0.5255, 0.846, 0.3926], ["H", "1a", 0.5003, 0.6206, 0.7198], ["H", "1a", 0.5115, 0.8791, 0.9077], ["H", "1a", 0.5804, 0.8914, 0.6771], ["H", "1a", 0.5376, 0.5016, 0.2507], ["H", "1a", 0.5792, 0.1644, 0.0011], ["H", "1a", 0.5973, 0.0183, 0.2095], ["H", "1a", 0.6409, 0.2004, 0.5824], ["H", "1a", 0.7477, 0.5031, 0.2906], ["H", "1a", 0.6951, 0.628, 0.4194], ["H", "1a", 0.7457, 0.2595, 0.1761], ["H", "1a", 0.7814, 0.1554, 0.0182], ["H", "1a", 0.8524, 0.0007, 0.3906], ["H", "1a", 0.9063, 0.2804, 0.814], ["H", "1a", 0.9387, 0.7548, 0.2944], ["H", "1a", 0.9603, 0.2224, 0.5243], ["H", "1a", 0.9725, 0.5335, 0.9955], ["I", "1a", 0.2606, 0.1999, 0.0022], ["I", "1a", 0.9216, 0.8758, 0.6929]], "relaxed_in": "r²SCAN+rVV10", "starting_structure": "a measured one from the Crystallography Open Database"}, "ground_state": {"method": "r²SCAN+rVV10", "program": "dft", "energy_above_hull_meV_per_atom": 153, "magnetic_order": "none"}, "notes_on_the_results": {"notes": ["Every transition is moved up by 0.68 eV, which makes the least direct gap 2.95 eV, as in HSE06. The band gap in HSE06 is 2.88 eV, and without phonons nothing is absorbed between the two.", "The transition across r²SCAN+rVV10's least direct gap, at the zone-boundary point k = (0, 0.5, 0), is weak: its Kane energy 2|p|²/m is 0.31 eV, as a mean over polarisations. The first transition at that point whose mean Kane energy is 1 eV or more lies 2.12 eV higher. But absorption is strong just above that gap, so the transition across the least direct gap doesn't describe the edge.", "Some polarisation reaches 1 per μm at 2.95 eV, and at 3.95 eV all of them do, a spread of 1.00 eV. The first polarisation lies at 42° from a and the last at 39° from c, 78° apart. In between, the strongest absorption falls back to 1.1 per μm, at 3.89 eV.", "Up to 10 eV, the mean ε₂, smoothed by 0.1 eV, has a peak of 5.2 at 6.1 eV.", "Sunlight (AM1.5G) offers 2.6 mA/cm² above the band gap of 2.88 eV, of which a film 500 nm thick on a mirror, with no reflection at its front, absorbs 2.1 by direct transitions. With only the radiative loss of a perfect absorber with that gap, a film's efficiency would be 4.9%.", "Spin–orbit coupling, which is left out, narrows the least direct gap by 0.12 eV, and may move the onsets by as much."]}, "run_times": {"this_property": ["HSE06 single point with band energies (60 atoms, 18 k-points, bands at 8 k-points): 49 s on 32 vCPUs (AMD EPYC).", "r²SCAN+rVV10 single point with independent-particle optics (60 atoms, 36 k-points, 263 bands, k·p interpolation between the k-points): 2.1 min on 16 vCPUs (Intel Xeon).", "r²SCAN+rVV10 single point with independent-particle optics (60 atoms, 36 k-points, 1 k-point for the optics, 85 empty bands): 93 s on 16 vCPUs (Intel Xeon).", "Together these used 84 vCPU-minutes."]}}